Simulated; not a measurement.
{"formula": "Ba3Au3Ga", "space_group": "C2/m", "property": "Bader charges", "method": {"name": "r²SCAN, with Bader's analysis of the density", "program": "our DFT code", "known_error": "In our tests on over 100 crystals, our DFT code's and VASP's mean charges of an element differed by 0.01 e in the median, and by about 0.3 e at most, in perchlorates, where our DFT code's match a calculation with all the electrons."}, "notes": ["Sites are numbered by element in the order of the structure's list, and are given only where an element's atoms differ by 0.05 e or more.", "A Bader charge is not an oxidation state: in a salt it's usually smaller, and in an alloy it also counts how the atoms share the space.", "Our own script averages the atoms' charges, and gives any maximum of the density on a bond between two like atoms of a non-metal or metalloid to those atoms.", "Electrons between the atoms, as in an electride, count as an atom's unless the density has a maximum there.", "The values leave out spin–orbit coupling."], "values": {"mean_charges_e": {"Ba": 1.23, "Au": -1.22, "Ga": -0.04}, "charges_of_unlike_sites_e": {"Au1": -1.2, "Au2": -1.2, "Au3": -1.25}, "mean_basin_volumes_Å3": {"Ba": 29.8, "Au": 36.0, "Ga": 22.3}}, "structure": {"cell": {"a": 12.293, "b": 4.572, "c": 16.444, "beta": 107.9}, "sites": [["Ba", "4i", 0.0203, 0, 0.3881], ["Ba", "4i", 0.1037, 0, 0.9224], ["Ba", "4i", 0.2305, 0, 0.235], ["Au", "4i", 0.3362, 0, 0.454], ["Au", "4i", 0.3901, 0, 0.9224], ["Au", "4i", 0.4815, 0, 0.7674], ["Ga", "4i", 0.255, 0, 0.5889]], "relaxed_in": "r²SCAN", "starting_structure": "a calculated one from the Alexandria database"}, "ground_state": {"method": "r²SCAN", "program": "our DFT code", "energy_above_hull_meV_per_atom": 46, "magnetic_order": "none"}, "run_times": {"this_property": ["Our DFT code, r²SCAN single point with Bader charges (14 atoms, 225 k-points): 23 s on 16 vCPUs (AMD EPYC)."]}}